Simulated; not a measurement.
{"series": "B on C in 3C-SiC", "what_changes": "the dopant's concentration, and with it the shape of its ordered array", "about": "These values are gathered from the members' own records, and the series may have further members that aren't given here. A pair of members is compared in the methods that have both. The methods disagree on it if two put it in opposite orders, each by more than any stated margin, and it's otherwise too close to tell if one is within that margin. Signs are counted likewise. A percentage is null where the mean size is within the margin. Agreement between methods doesn't show that they're right.", "quantities": [{"quantity": "free electrons for each dopant, with holes negative", "methods_and_checks": ["Plane-wave PAW calculations in VASP 6.6.1 (our patched build) of ordered supercells with the undoped lattice, on r²SCAN's structures (with rVV10 in a layered host), with no spin–orbit coupling. Our own script unfolds their bands onto the host's."], "members": [{"member": "0.926% of the C sites (4.5×10²⁰ cm⁻³)", "note": "In r²SCAN, TASK and LAK it has a moment. In r²SCAN, TASK and LAK its carriers are neither clearly free nor clearly bound. In r²SCAN, TASK and LAK a band edge isn't well defined."}, {"member": "1.56% of the C sites (7.6×10²⁰ cm⁻³)", "note": "In r²SCAN, TASK and LAK it has a moment. In r²SCAN, TASK and LAK its carriers are neither clearly free nor clearly bound. In r²SCAN, TASK and LAK a band edge isn't well defined."}, {"member": "3.12% of the C sites (1.5×10²¹ cm⁻³)", "note": "In HSE06, TASK and LAK it has a moment. In HSE06, TASK and LAK its carriers are neither clearly free nor clearly bound. In HSE06, TASK and LAK a band edge isn't well defined. In r²SCAN it mixes so much with the band that its mass is rough.", "r²SCAN": -1.0}, {"member": "3.7% of the C sites (1.8×10²¹ cm⁻³)", "note": "In HSE06, r²SCAN, TASK and LAK it has a moment. In HSE06, r²SCAN, TASK and LAK its carriers are neither clearly free nor clearly bound. In HSE06, r²SCAN, TASK and LAK a band edge isn't well defined."}, {"member": "6.25% of the C sites (3.0×10²¹ cm⁻³)", "note": "In HSE06, r²SCAN, TASK and LAK its effect on the Fermi level is uncertain. In HSE06, r²SCAN, TASK and LAK it mixes so much with the band that its mass is rough.", "HSE06": -1.0, "r²SCAN": -1.0, "TASK": -1.0, "LAK": -1.0}]}, {"quantity": "the change in the gap between the host's band edges, at the undoped lattice, in eV", "methods_and_checks": ["Plane-wave PAW calculations in VASP 6.6.1 (our patched build) of ordered supercells with the undoped lattice, on r²SCAN's structures (with rVV10 in a layered host), with no spin–orbit coupling. Our own script unfolds their bands onto the host's. None of these functionals has the carriers' dynamical screening, which narrows a real doped crystal's gap, and only the hybrid has part of their exchange. The gap's narrowing by carriers missed our check: for Si in β-Ga₂O₃ and Zn in GaAs, HSE06 gave only about 12% of that inferred from measurements, and the meta-GGAs about 5%. For 11 isovalent dopants in tetrahedral hosts and In₂O₃, HSE06's change of gap, with the lattice free, always had the measured sign, and a median error of 0.02 eV, or 18% (15 to 34% in the meta-GGAs). It missed our check on the differences between one host's dopants. The array's shape matters. For 147 dopants in two shapes of cell, scaled to one concentration, r²SCAN's change of gap differed by a median of 0.012 eV (28% of it), and for one in ten by over 0.04 eV, or more than its own size. The edges are the host's own, at Γ and at X, and each is the mean of any states that the dopant splits, at one k-point of the cell. Its own states, a split-off one or another valley may lie further into the gap."], "members": [{"member": "0.926% of the C sites (4.5×10²⁰ cm⁻³)", "note": "In r²SCAN, TASK and LAK it has a moment. In r²SCAN, TASK and LAK its carriers are neither clearly free nor clearly bound. In r²SCAN, TASK and LAK a band edge isn't well defined."}, {"member": "1.56% of the C sites (7.6×10²⁰ cm⁻³)", "note": "In r²SCAN, TASK and LAK it has a moment. In r²SCAN, TASK and LAK its carriers are neither clearly free nor clearly bound. In r²SCAN, TASK and LAK a band edge isn't well defined."}, {"member": "3.12% of the C sites (1.5×10²¹ cm⁻³)", "note": "In HSE06, TASK and LAK it has a moment. In HSE06, TASK and LAK its carriers are neither clearly free nor clearly bound. In HSE06, TASK and LAK a band edge isn't well defined. In r²SCAN it mixes so much with the band that its mass is rough.", "r²SCAN": -0.22}, {"member": "3.7% of the C sites (1.8×10²¹ cm⁻³)", "note": "In HSE06, r²SCAN, TASK and LAK it has a moment. In HSE06, r²SCAN, TASK and LAK its carriers are neither clearly free nor clearly bound. In HSE06, r²SCAN, TASK and LAK a band edge isn't well defined."}, {"member": "6.25% of the C sites (3.0×10²¹ cm⁻³)", "note": "In HSE06, r²SCAN, TASK and LAK its effect on the Fermi level is uncertain. In HSE06, r²SCAN, TASK and LAK it mixes so much with the band that its mass is rough.", "HSE06": -0.437, "r²SCAN": -0.314, "TASK": -0.357, "LAK": -0.346}]}, {"quantity": "the change in the gap once the lattice is free, in eV", "methods_and_checks": ["Plane-wave PAW calculations in VASP 6.6.1 (our patched build) of ordered supercells with the undoped lattice, on r²SCAN's structures (with rVV10 in a layered host), with no spin–orbit coupling. Our own script unfolds their bands onto the host's. None of these functionals has the carriers' dynamical screening, which narrows a real doped crystal's gap, and only the hybrid has part of their exchange. The gap's narrowing by carriers missed our check: for Si in β-Ga₂O₃ and Zn in GaAs, HSE06 gave only about 12% of that inferred from measurements, and the meta-GGAs about 5%. For 11 isovalent dopants in tetrahedral hosts and In₂O₃, HSE06's change of gap, with the lattice free, always had the measured sign, and a median error of 0.02 eV, or 18% (15 to 34% in the meta-GGAs). It missed our check on the differences between one host's dopants. The array's shape matters. For 147 dopants in two shapes of cell, scaled to one concentration, r²SCAN's change of gap differed by a median of 0.012 eV (28% of it), and for one in ten by over 0.04 eV, or more than its own size. The edges are the host's own, at Γ and at X, and each is the mean of any states that the dopant splits, at one k-point of the cell. Its own states, a split-off one or another valley may lie further into the gap. To that is added the undoped host's change of gap, in r²SCAN, under the strain that would free the doped cell."], "members": [{"member": "0.926% of the C sites (4.5×10²⁰ cm⁻³)", "note": "In r²SCAN, TASK and LAK it has a moment. In r²SCAN, TASK and LAK its carriers are neither clearly free nor clearly bound. In r²SCAN, TASK and LAK a band edge isn't well defined."}, {"member": "1.56% of the C sites (7.6×10²⁰ cm⁻³)", "note": "In r²SCAN, TASK and LAK it has a moment. In r²SCAN, TASK and LAK its carriers are neither clearly free nor clearly bound. In r²SCAN, TASK and LAK a band edge isn't well defined."}, {"member": "3.12% of the C sites (1.5×10²¹ cm⁻³)", "note": "In HSE06, TASK and LAK it has a moment. In HSE06, TASK and LAK its carriers are neither clearly free nor clearly bound. In HSE06, TASK and LAK a band edge isn't well defined. In r²SCAN it mixes so much with the band that its mass is rough.", "r²SCAN": -0.215}, {"member": "3.7% of the C sites (1.8×10²¹ cm⁻³)", "note": "In HSE06, r²SCAN, TASK and LAK it has a moment. In HSE06, r²SCAN, TASK and LAK its carriers are neither clearly free nor clearly bound. In HSE06, r²SCAN, TASK and LAK a band edge isn't well defined."}, {"member": "6.25% of the C sites (3.0×10²¹ cm⁻³)", "note": "In HSE06, r²SCAN, TASK and LAK its effect on the Fermi level is uncertain. In HSE06, r²SCAN, TASK and LAK it mixes so much with the band that its mass is rough.", "HSE06": -0.427, "r²SCAN": -0.305, "TASK": -0.347, "LAK": -0.337}]}, {"quantity": "the lattice's mean linear strain over the dopants' density, in Å³", "methods_and_checks": ["r²SCAN in VASP 6.6.1 (our patched build): the stress of an ordered supercell, relaxed at the undoped lattice, over the host's stiffness. Against measured lattices, for 17 dopants in Si, Ge, diamond, GaAs, GaSb and two oxides, the median error in the strain over the dopants' density was 0.25 Å³, or 9%, with every sign right, which passed our check. In those oxides, Nb's in SrTiO₃ was 1% too large, and Sn's in In₂O₃ 37% too small. It has no layered host."], "members": [{"member": "0.926% of the C sites (4.5×10²⁰ cm⁻³)", "note": "In r²SCAN, TASK and LAK it has a moment. In r²SCAN, TASK and LAK its carriers are neither clearly free nor clearly bound. In r²SCAN, TASK and LAK a band edge isn't well defined.", "r²SCAN": 1.64}, {"member": "1.56% of the C sites (7.6×10²⁰ cm⁻³)", "note": "In r²SCAN, TASK and LAK it has a moment. In r²SCAN, TASK and LAK its carriers are neither clearly free nor clearly bound. In r²SCAN, TASK and LAK a band edge isn't well defined.", "r²SCAN": 1.63}, {"member": "3.12% of the C sites (1.5×10²¹ cm⁻³)", "note": "In HSE06, TASK and LAK it has a moment. In HSE06, TASK and LAK its carriers are neither clearly free nor clearly bound. In HSE06, TASK and LAK a band edge isn't well defined. In r²SCAN it mixes so much with the band that its mass is rough.", "r²SCAN": 1.63}, {"member": "3.7% of the C sites (1.8×10²¹ cm⁻³)", "note": "In HSE06, r²SCAN, TASK and LAK it has a moment. In HSE06, r²SCAN, TASK and LAK its carriers are neither clearly free nor clearly bound. In HSE06, r²SCAN, TASK and LAK a band edge isn't well defined.", "r²SCAN": 1.61}, {"member": "6.25% of the C sites (3.0×10²¹ cm⁻³)", "note": "In HSE06, r²SCAN, TASK and LAK its effect on the Fermi level is uncertain. In HSE06, r²SCAN, TASK and LAK it mixes so much with the band that its mass is rough.", "r²SCAN": 1.59}]}, {"quantity": "the Fermi level's depth into the valence band, in eV", "methods_and_checks": ["Plane-wave PAW calculations in VASP 6.6.1 (our patched build) of ordered supercells with the undoped lattice, on r²SCAN's structures (with rVV10 in a layered host), with no spin–orbit coupling. Our own script unfolds their bands onto the host's. The rise of the absorption edge, or of the Fermi level over the valence edge, missed our check: for 10 donors in oxides and GaN, HSE06's was always above the measured one, by a median of 0.24 eV, or 82%, and the meta-GGAs' by 0.23 to 0.29 eV. It had the right order in 39 of the 41 pairs of one lab's samples that differ by over 0.05 eV. Between two shapes of cell, for 120 donors and acceptors in r²SCAN, the dopant's effect on the Fermi level differed by a median of 0.006 eV (2% of its depth), and for one in ten by over 0.04 eV (9%). Its effect on the mass differed by under 4% of the mass for nine in ten."], "members": [{"member": "3.12% of the C sites (1.5×10²¹ cm⁻³)", "note": "In HSE06, TASK and LAK it has a moment. In HSE06, TASK and LAK its carriers are neither clearly free nor clearly bound. In HSE06, TASK and LAK a band edge isn't well defined. In r²SCAN it mixes so much with the band that its mass is rough.", "r²SCAN": 0.127}, {"member": "6.25% of the C sites (3.0×10²¹ cm⁻³)", "note": "In HSE06, r²SCAN, TASK and LAK its effect on the Fermi level is uncertain. In HSE06, r²SCAN, TASK and LAK it mixes so much with the band that its mass is rough.", "HSE06": 0.212, "r²SCAN": 0.195, "TASK": 0.2, "LAK": 0.195}]}, {"quantity": "the holes' optical mass, in free electron masses", "methods_and_checks": ["Plane-wave PAW calculations in VASP 6.6.1 (our patched build) of ordered supercells with the undoped lattice, on r²SCAN's structures (with rVV10 in a layered host), with no spin–orbit coupling. Our own script unfolds their bands onto the host's. The masses missed our check against measured plasma energies: for 10 pairs of host and dopant, HSE06's median error was 32%, and the meta-GGAs' 19 to 34%. In HSE06, Mo in In₂O₃ got no mass, and counts as a miss. P in Ge was within 1%, Sn in In₂O₃ about 10% too light, C in GaAs 45% too heavy, and Nb in SrTiO₃ 65% too light. Two labs' masses for Al in ZnO themselves differ by a factor of 1.8. Between two shapes of cell, for 120 donors and acceptors in r²SCAN, the dopant's effect on the Fermi level differed by a median of 0.006 eV (2% of its depth), and for one in ten by over 0.04 eV (9%). Its effect on the mass differed by under 4% of the mass for nine in ten."], "members": [{"member": "3.12% of the C sites (1.5×10²¹ cm⁻³)", "note": "In HSE06, TASK and LAK it has a moment. In HSE06, TASK and LAK its carriers are neither clearly free nor clearly bound. In HSE06, TASK and LAK a band edge isn't well defined. In r²SCAN it mixes so much with the band that its mass is rough.", "r²SCAN": 0.721}, {"member": "6.25% of the C sites (3.0×10²¹ cm⁻³)", "note": "In HSE06, r²SCAN, TASK and LAK its effect on the Fermi level is uncertain. In HSE06, r²SCAN, TASK and LAK it mixes so much with the band that its mass is rough.", "HSE06": 0.677, "r²SCAN": 0.723, "TASK": 0.685, "LAK": 0.727}]}, {"quantity": "the holes' optical mass over that of the undoped host's rigid bands with as many, less one, in %", "methods_and_checks": ["Plane-wave PAW calculations in VASP 6.6.1 (our patched build) of ordered supercells with the undoped lattice, on r²SCAN's structures (with rVV10 in a layered host), with no spin–orbit coupling. Our own script unfolds their bands onto the host's. Between two shapes of cell, for 120 donors and acceptors in r²SCAN, the dopant's effect on the Fermi level differed by a median of 0.006 eV (2% of its depth), and for one in ten by over 0.04 eV (9%). Its effect on the mass differed by under 4% of the mass for nine in ten."], "members": [{"member": "3.12% of the C sites (1.5×10²¹ cm⁻³)", "note": "In HSE06, TASK and LAK it has a moment. In HSE06, TASK and LAK its carriers are neither clearly free nor clearly bound. In HSE06, TASK and LAK a band edge isn't well defined. In r²SCAN it mixes so much with the band that its mass is rough.", "r²SCAN": 3.0}, {"member": "6.25% of the C sites (3.0×10²¹ cm⁻³)", "note": "In HSE06, r²SCAN, TASK and LAK its effect on the Fermi level is uncertain. In HSE06, r²SCAN, TASK and LAK it mixes so much with the band that its mass is rough.", "HSE06": -3.0, "r²SCAN": -1.0, "TASK": -1.0, "LAK": -1.0}]}]}